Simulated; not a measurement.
{"formula": "U2PtSi3", "space_group": "Pmm2", "property": "magnetic ground state among collinear orders", "method": {"name": "r²SCAN", "program": "dft", "known_error": "On compounds of Ce, Yb and the actinides in our tests, it told rightly whether a magnet has a net moment or is an antiferromagnet in 29 of 41, and gave moments to 30 of 43 that have no magnetic order. Its competing phases and elements may have used any of our builds. Put on one zero, their energies agreed within 0.13 meV per atom in nine of ten, but about one magnetic run in fifty ended in another state."}, "notes": ["The moments are spins alone, and a site's is that within a sphere whose radius is about 0.4 of its atom's shortest bond.", "A label such as U1 counts that element's sites, in the structure's order.", "The values with spin–orbit coupling rest on a further run, with no atom moved and the spins started along c. All the others leave it out. A small change in an actinide's spin doesn't show that the coupling matters little.", "A partly filled 5f shell has several states in r²SCAN, and a calculation can end in one that is up to 0.1 eV per atom above the lowest, with another gap and another ranking of the magnetic orders. In our tests, r²SCAN's volumes for metals with moments on uranium ran from 4% too small to 7% too large.", "The moments on uranium are the spins alone, without the orbital moment, which opposes the spin and is usually as large or larger. The real moments on uranium, and their order, may be quite different, and in many such metals they vanish.", "DFT can miss strong correlation in the 5f bands of uranium, so the real states at the Fermi level may be quite different.", "r²SCAN can give a metal moments that are too large, or that the real one lacks, and can choose the wrong order."], "caution": "Some of these results are doubtful; see the notes after them.", "structure": {"cell": {"a": 4.052, "b": 4.086, "c": 7.115}, "sites": [["U", "1a", 0, 0, 0], ["U", "1b", 0, 0.5, 0.4829], ["Pt", "1c", 0.5, 0, 0.657], ["Si", "1c", 0.5, 0, 0.3223], ["Si", "1d", 0.5, 0.5, 0.1527], ["Si", "1d", 0.5, 0.5, 0.8269]], "relaxed_in": "r²SCAN", "starting_structure": "a calculated one from the Materials Project"}, "values": {"magnetic_order": "antiferromagnetic", "kind_of_order_is_decided_in_this_method": true, "net_moment_μB_per_formula_unit": 0.0, "site_moments_μB": {"U1": [2.28, -2.28], "U2": [2.38, -2.38]}, "with_spin_orbit": {"sizes_of_spin_moments_μB": {"U": 2.12}}, "without_it_on_the_same_k_points": {"sizes_of_spin_moments_μB": {"U": 2.33}}, "list_of_orders": [{"order": "spins opposed in none of the U1–U1 pairs at 3.97 Å, all of the U1–U2 pairs at 4.02 Å and none at 4.21 Å", "energy_meV_per_magnetic_atom": -3.2}, {"order": "parallel spins", "energy_meV_per_magnetic_atom": 0}, {"order": "spins opposed in none of the U1–U1 pairs at 3.97 Å, all of the U1–U2 pairs at 4.02 Å and all at 4.21 Å", "energy_meV_per_magnetic_atom": 5.9}, {"order": "the ground state's order (spins opposed in all of the U1–U1 pairs at 3.97 Å, all of the U1–U2 pairs at 4.02 Å and all at 4.21 Å)", "energy_meV_per_magnetic_atom": 6.6}]}, "ground_state": {"method": "r²SCAN", "program": "dft", "energy_above_hull_meV_per_atom": 21}, "notes_on_the_results": {"notes": ["By their coarse meshes of k-points, the list's energies can be several meV off.", "The crystal lies 21 meV per atom above another structure of this formula, one built by analogy with a form of Th₂PtSi₃, in space group Imm2.", "Spins are opposed in all of the U1–U2 pairs at 4.00 Å and in all of the U1–U1 pairs at 4.05 Å. The spins form alternating (102) layers, 2.7 Å apart.", "This is the lowest state found from 14 collinear starts. The list's distances and energies, per U, are from rougher runs with fewer k-points, on the structure relaxed from parallel spins. With the two compared states relaxed and with the full k-points, this state lies 7.8 meV per U below parallel spins. The order that is lowest in the list ends 5.1 meV per U above this one. The list leaves out further states, from +7.2 up.", "This order ends lower than in the list, after a relaxation that strains the crystal by up to 2.1%.", "Spin–orbit coupling takes the ground state's density of states at the Fermi level from 0.62 to 0.79 per eV per atom. So large a change may come from a sharp peak, and is then unreliable."]}}